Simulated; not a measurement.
{"material": "amorphous Fe₇₃Ni₁₄P₁₃", "nominal_atomic_percent": {"Fe": 73.0, "Ni": 14.0, "P": 13.0}, "how_its_cells_were_made": "The learned potential PET-OMat-S 1.0 cooled 4 melts of about 100 atoms (starting temperature 1500 to 1800 K) at 17 to 19 K/ps, with its pressure corrected to DFT's, to 45% of their starting temperature, and then to 300 K in a few ps. VASP, in r²SCAN at one k-point, with collinear spin from a ferromagnetic start, then relaxed each glass's atoms and volume at 0 K. So fast a quench leaves more disorder than a real glass has, and the composition may really crystallise or unmix.", "cell": "Number 1 of 4. One cell's values scatter about the glass's.", "atoms_in_the_cell": {"Fe": 71, "Ni": 14, "P": 12}, "structure": {"method": "A learned potential's quench, relaxed in r²SCAN by VASP.", "cubic_cell_side_angstrom": 10.458, "positions_angstrom": {"Fe": [[7.36, 4.13, 8.69], [1.03, 3.49, 1.27], [1.28, 7.4, 4.15], [0.98, 0.7, 1.93], [9.87, 6.23, 5.68], [9.35, 2.06, 1.19], [8.26, 2.0, 5.08], [4.05, 9.38, 7.19], [3.98, 0.6, 0.25], [5.53, 9.9, 1.93], [7.65, 6.91, 4.4], [3.2, 2.82, 9.97], [0.67, 1.54, 10.08], [5.48, 7.72, 3.2], [9.41, 4.57, 1.76], [0.17, 4.53, 7.57], [2.27, 8.66, 8.52], [6.66, 6.74, 9.65], [7.58, 0.77, 2.13], [1.28, 2.18, 7.82], [8.21, 1.29, 9.51], [6.8, 2.31, 7.17], [7.34, 5.96, 1.98], [9.63, 8.47, 4.52], [8.34, 4.38, 6.53], [1.88, 9.74, 0.25], [8.87, 7.43, 0.57], [3.92, 1.7, 7.69], [5.13, 4.58, 0.08], [3.89, 2.93, 3.73], [5.52, 4.7, 2.86], [5.53, 2.6, 9.31], [0.3, 8.08, 9.8], [3.97, 4.7, 5.33], [7.13, 9.49, 10.35], [1.35, 9.96, 4.26], [1.54, 6.39, 8.24], [3.41, 6.31, 3.62], [5.79, 0.37, 6.21], [7.8, 0.03, 7.4], [0.17, 5.68, 10.26], [3.24, 4.41, 1.99], [3.0, 4.41, 7.84], [5.97, 1.52, 3.97], [7.26, 3.29, 0.61], [1.66, 2.03, 3.77], [0.02, 3.6, 5.47], [1.54, 6.37, 1.82], [4.52, 8.71, 10.01], [4.42, 6.62, 1.19], [9.48, 10.06, 0.56], [1.07, 4.79, 3.63], [9.54, 3.49, 9.58], [9.7, 6.62, 2.96], [0.27, 8.72, 2.2], [8.67, 8.68, 8.78], [4.03, 6.76, 6.62], [5.67, 0.24, 8.7], [9.12, 6.3, 8.3], [2.9, 8.56, 2.21], [9.55, 0.27, 3.39], [7.53, 9.86, 4.62], [3.47, 0.38, 2.89], [9.34, 2.12, 7.45], [2.39, 2.98, 5.9], [4.37, 6.5, 8.9], [1.78, 10.36, 6.7], [6.65, 6.22, 7.08], [5.16, 2.46, 1.7], [8.71, 4.68, 4.12], [6.19, 8.45, 8.02]], "Ni": [[5.81, 8.27, 5.64], [10.42, 10.32, 8.53], [9.65, 10.26, 6.03], [8.17, 8.1, 6.48], [5.27, 4.3, 7.48], [6.42, 4.02, 5.11], [3.39, 8.67, 4.75], [0.06, 8.23, 7.15], [8.07, 8.69, 2.48], [1.8, 5.59, 5.85], [3.57, 0.75, 5.25], [2.71, 5.27, 10.28], [7.45, 3.14, 2.93], [9.92, 2.74, 3.3]], "P": [[5.13, 9.82, 4.18], [8.29, 5.29, 10.37], [2.52, 7.45, 10.41], [2.07, 7.89, 6.34], [4.83, 2.59, 5.83], [1.32, 3.86, 9.4], [6.26, 1.06, 0.32], [5.55, 6.16, 4.86], [0.47, 1.43, 5.61], [2.46, 0.45, 8.85], [2.83, 2.16, 1.69], [6.36, 7.88, 1.13]]}}, "density": {"method": "The volume that VASP's r²SCAN gave after the learned potential's quench.", "known_error": "Against 31 measured amorphous metals it was 3% high on average, and its root-mean-square error in a change was 9%.", "g_per_cm3": 7.49}}